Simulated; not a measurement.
{"formula": "LuFe2", "space_group": "Fd-3m", "property": "magnetocrystalline anisotropy and orbital moments", "method": {"name": "r²SCAN with spin–orbit coupling, by second variation with a local stand-in for r²SCAN's exchange–correlation kernel in the spins' response", "program": "dft", "known_error": "We haven't tested its orbital moments against measurements."}, "notes": ["Orbital moments are means over a site's atoms, within atomic spheres, in second variation, and positive where parallel to the atom's spin.", "The finest k-mesh has 432 points, with 63 empty bands and a smearing of 0.1 eV.", "The remaining notes are on the crystal's structure and ground state.", "r²SCAN puts the magnetic metals Cr, Fe and Co too low in energy beside many of their compounds, so one that has been made can seem unstable, most of all where that element is among its competing phases.", "r²SCAN can give a metal moments that are too large, or that the real one lacks, and can choose the wrong order."], "values": {"anisotropy_constant_MJ_per_m3": null, "spin_magnetisation_T": 0.92, "orbital_moments_μB": {"spins along a": {"Lu": -0.023, "Fe": 0.031}}}, "measured": ["Measured: saturation moment per atom 1 μB (upper end of the range 2.85-3.00 quoted from two earlier measurements).", "Measured: saturation moment per atom 0.967 μB.", "Measured: saturation moment per atom 0.99 μB (C15)."], "structure": {"origin_choice": 2, "cell": {"a": 7.214}, "sites": [["Lu", "8a", 0.125, 0.125, 0.125], ["Fe", "16d", 0.5, 0.5, 0.5]], "relaxed_in": "r²SCAN", "starting_structure": "a calculated one from the Materials Project"}, "ground_state": {"method": "r²SCAN", "program": "dft", "energy_above_hull_meV_per_atom": 5, "magnetic_order": "ferromagnetic"}, "notes_on_the_results": {"notes": ["Spin–orbit coupling is added to the collinear state by second variation. In r²SCAN the spin moments within atomic spheres are Lu −0.47, Fe 2.50 μB.", "The crystal and its order are cubic, so to second order in the coupling no direction is favoured. The fourth-order constant that is left isn't calculated. In a metal it is usually some hundredths of a MJ/m³, but can be much more where an atom has a large orbital moment."]}, "run_times": {"this_property": ["r²SCAN single point with force-theorem magnetic anisotropy (6 atoms, 432 k-points, spin-polarised): 43 s on 4 vCPUs (AMD EPYC)."]}}